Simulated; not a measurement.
{"formula": "Pd8AgAs2", "space_group": "Cm", "property": "orbital make-up of the electronic states", "method": {"name": "r²SCAN, with Löwdin's projections of the states", "program": "our DFT code", "known_error": "In our tests on 61 crystals, our DFT code and VASP agreed within 0.05 eV on a centre and 1 point on a share nine times in ten, but another choice of orbitals often changes a share by 10 to 60% of itself, and typically moves a centre by 0.1 eV, or by 0.3 for an early metal's d and 0.7 for a metal's p."}, "notes": ["Our DFT code projects the states on free atoms' orbitals, made orthogonal by Löwdin's method, and our own script averages over energy, so counts and shares are approximate.", "A shell's centre is the mean energy of the middle 80% of its filled states, over all its element's atoms, and its marks are the means around their 10% and 90% points. Its count includes its share of the bonds, so a formally empty shell has one too.", "Energies are from the Fermi level, and states are counted down to −12 eV, or −17 for As 4s and As 4p. A shell may have gaps between its marks, so its centre is a mean and needn't be a level. Weight in a distant band can pull a mark far out, and the centre too.", "Densities of states are of both spins, and are converged to about 5%, except beside narrow peaks and in dips. Those at the Fermi level are averaged over about 0.1 eV, so beside a steep edge they take in its tail.", "The rest of the states lies in shells that aren't named, such as most elements' outer s, or in no orbital, as between the atoms. Most metals' empty p shells aren't projected on, so their neighbours' counts and shares take in part of that weight."], "caution": "The crystal's structure or ground state is in some doubt; see the notes after the results.", "structure": {"cell": {"a": 6.735, "b": 12.779, "c": 4.859, "beta": 124.32}, "sites": [["Pd", "2a", 0, 0, 0], ["Pd", "2a", 0.2077, 0, 0.6774], ["Pd", "4b", 0.0968, 0.3828, 0.7537], ["Pd", "4b", 0.3848, 0.1954, 0.0717], ["Pd", "4b", 0.406, 0.3225, 0.5664], ["Ag", "2a", 0.6436, 0, 0.2868], ["As", "4b", 0.1675, 0.1578, 0.3472]], "relaxed_in": "r²SCAN", "starting_structure": "a calculated one from the Alexandria database"}, "values": {"filled_shells": {"Pd 4d": {"electrons_per_atom": 9.3, "centre_eV": -2.73, "lower_mark_eV": -4.9, "upper_mark_eV": -1.0}, "Ag 4d": {"electrons_per_atom": 9.8, "centre_eV": -4.1, "lower_mark_eV": -5.0, "upper_mark_eV": -2.0}, "As 4s": {"electrons_per_atom": 1.6, "centre_eV": -12.07, "lower_mark_eV": -12.8, "upper_mark_eV": -4.5}, "As 4p": {"electrons_per_atom": 3.3, "centre_eV": -5.0, "lower_mark_eV": -6.4, "upper_mark_eV": -1.2}}, "states_at_the_fermi_level_per_eV_per_atom": 0.43, "mean_states_per_eV_per_atom_in_ranges_from_the_fermi_level": {"−1.5 to 0 eV": 1.15, "−0.3 to 0 eV": 0.45, "0 to 0.3 eV": 0.41, "0 to 1.5 eV": 0.35}, "shares_at_the_fermi_level_percent": {"Pd 4d": 57, "As 4p": 18, "As 4s": 4, "Ag 4d": 2, "the rest": 19}, "states_at_the_fermi_level_per_eV_per_atom_of_its_element": {"Pd 4d": 0.34, "Ag 4d": 0.09, "As 4s": 0.097, "As 4p": 0.42}}, "ground_state": {"method": "r²SCAN", "program": "our DFT code", "energy_above_hull_meV_per_atom": 38, "magnetic_order": "none"}, "notes_on_the_results": {"notes": ["Within 1.5 eV of the Fermi level the density of states, per eV and atom and averaged over about 0.1 eV, is highest (1.89) at −1.20 eV. Within 1.5 eV of the Fermi level it is lowest (0.28) at +0.85 eV.", "The remaining notes are on the crystal's structure and ground state.", "The crystal's relaxation began in space group P1 with 11 atoms in the primitive cell, and ended within 0.03 Å of the higher symmetry of space group Cm.", "Started from a learned potential's guess instead, DFT relaxes the crystal into another form, with space group P-1 and 15.67 Å³ per atom, which is 9 meV per atom lower, and which the energy above the hull doesn't count."]}, "run_times": {"this_property": ["Our DFT code, r²SCAN single point with density of states (11 atoms, 336 k-points, 2,145-point k-mesh for the density of states): 4.5 min on 16 vCPUs (Intel Xeon)."]}}